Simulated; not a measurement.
{"step": "Si–C + H₂ → Si–H + H–C", "site": "a vacancy of O", "place": "0.6 Å into the amorphous SiO₂ from interface 2, the C face, (000-1), of 4H-SiC under nitrided SiO₂", "stack": "nitrided SiO₂ on the polar faces of 4H-SiC", "series": ["the reactions of one O vacancy (at O233, a vacancy of O) in a stack of nitrided SiO₂ on the polar faces of 4H-SiC, by the reagent"], "model": "The clean cell has 283 atoms and is 11.1 × 11.1 Å in the plane. It repeats 15 Å of 4H-SiC and 12 Å of amorphous SiO₂, with no vacuum. In the plane the 4H-SiC has r²SCAN's lattice constant (a = 3.078 Å). The film is one small, fully bonded network of about 2.3 g/cm³, which stands in for the glass. It has five N atoms near interface 1, but its band edges and permittivity are taken as the pure oxide's. Interface 1 has six Si–O and five Si–N bonds to the film, with one C adatom on three Si. Interface 2 has three C–Si and three C–O bonds to the film, with eight threefold N atoms in place of C. The cell is one of 48 networks that were annealed by switching bonds under a model of springs, with three H atoms on chosen sorts of site. The learned potential PET-MAD relaxed the lowest, and r²SCAN chose among eight for a low energy, a clean gap, a small field in the channel and a usual density. The cell was aged until 47 anneals and pushes with PET-MAD proposed nothing that r²SCAN put 0.01 eV lower. r²SCAN then relaxed its atoms and its period. A real interface has many local structures, and this is only one.", "method": "Plane-wave PAW DFT in our DFT code, with waves that fade out about a cutoff of 510 eV and end at 561, the one k-point (¼, ¼, ¼) and 0.01 eV of Gaussian smearing. A model of springs sketched routes for this step, with its possible partners and the sides from which they meet. A learned potential followed those, and proposed 2 routes. The meta-GGA r²SCAN took a single point at each one's top, and relaxed the ends of each, with all atoms free in a fixed lattice. It ran a climbing-image nudged elastic band of five inner images on 1 of them. The screened hybrid HSE06 then relaxed that route's ends and band again. The values in the double range-separated hybrid HISS are single points on HSE06's structures. The values in r²SCAN+rVV10 and the GGA RPBE are single points on r²SCAN's structures. The periodic images of each stage's fitted dipole are removed by this study's own model of layered dielectrics. Every functional's start, top and end were solved with a search for lower electronic states. This is one step at one site of one model, and another mechanism can be lower. The energies have no vibrations, tunnelling or temperature.", "known_errors": "Against 10 measured activation energies of H₂'s reaction with dangling bonds and of the H's loss, with zero-point terms, HSE06 was 0.35 eV off on average (16% of their size). That missed our marks, but beat predicting no change between like cases. The others' mean misses were: HISS 0.36 eV (17%), r²SCAN 0.39 eV (18%). At the Si and Ge of a channel, its barriers counted from H₂ in the gas were on average 0.33 eV too low (21%), and its energies to free an H atom 0.48 eV too high (18%). Some of the measured barriers count from H₂ dissolved in the oxide, which could move that first error by 0.1 eV (6%) either way. Those are all in Si, SiGe, SiC or SiO₂, and no other material's, passivant's or step's energy was checked. In 162 cases drawn at random, a wider search from another seed found a top over 0.1 eV lower in r²SCAN for 11, by up to 1.05 eV (65% of its barrier). In 124 cases, VASP's r²SCAN barrier on the same structures differed by 0.01 eV on average (0.9%). A site alone was relaxed once from the clean stack's structure, with no search for lower forms. ", "notes": ["In r²SCAN an atom over 5 Å away moves by over 0.4 Å between the ends, so the energies may include a change in the stack itself.", "In r²SCAN another route's start, with the reactants placed otherwise, lies 0.20 eV under this one's, so the barrier from there is that much higher."], "conventions": "The reaction energy is the end's less the start's. Each is this route's own local minimum, with the reactants or the products side by side, and their lowest form can lie well under it. Atoms keep their numbers in the clean stack, but for added ones and the site's own H, which follow those, and z runs across the layers. Each near atom is given in one periodic image, so a bond may cross the cell's edge. An IAO charge is an atom's charge in our DFT code's intrinsic atomic orbitals.", "bonds_in_HSE06": {"broken": ["C10–Si192", "H284–H285"], "formed": ["C10–H285", "Si192–H284"]}, "barrier_eV": {"HSE06": 1.92, "HISS": 2.01, "r²SCAN": 1.94, "r²SCAN+rVV10": 1.97, "RPBE": 1.97}, "reverse_barrier_eV": {"HSE06": 2.53, "HISS": 2.79, "r²SCAN": 2.38, "r²SCAN+rVV10": 2.34, "RPBE": 2.22}, "reaction_energy_eV": {"HSE06": -0.61, "HISS": -0.78, "r²SCAN": -0.44, "r²SCAN+rVV10": -0.37, "RPBE": -0.25}, "eV over the neutral site alone and H₂ in the gas": {"start": {"HSE06": 0.52, "HISS": 0.46, "r²SCAN": 0.44, "r²SCAN+rVV10": 0.33, "RPBE": 0.83}, "top": {"HSE06": 2.44, "HISS": 2.47, "r²SCAN": 2.39, "r²SCAN+rVV10": 2.3, "RPBE": 2.8}, "end": {"HSE06": -0.09, "HISS": -0.32, "r²SCAN": 0.0, "r²SCAN+rVV10": -0.04, "RPBE": 0.58}}, "agreement_of_the_functionals": {"spread_of_the_barrier": "0.09 eV, or 5% of HSE06's barrier", "all_give_the_reaction_energy_one_sign": true}, "paths": {"HSE06": {"distance_along_it_angstrom": [0.0, 0.94, 2.63, 3.05, 4.11, 5.88, 5.98], "uncorrected_energy_eV": [0.0, 0.09, 0.48, 0.76, 1.93, -0.61, -0.61], "lengths_angstrom": {"C10–Si192": [1.97, 1.98, 2.05, 2.14, 2.72, 3.36, 3.36], "C10–H285": [3.93, 3.33, 2.38, 2.16, 1.7, 1.08, 1.08], "Si192–H284": [2.92, 2.7, 2.28, 2.11, 1.7, 1.45, 1.45], "H284–H285": [0.74, 0.74, 0.74, 0.75, 0.89, 1.67, 1.69]}}, "r²SCAN": {"distance_along_it_angstrom": [0.0, 1.16, 2.2, 3.09, 4.26, 5.37, 6.33], "uncorrected_energy_eV": [0.0, 0.15, 0.34, 0.71, 1.95, -0.15, -0.44], "lengths_angstrom": {"C10–Si192": [1.96, 1.98, 2.0, 2.11, 2.7, 3.15, 3.35], "C10–H285": [3.94, 3.25, 2.76, 2.23, 1.69, 1.09, 1.08], "Si192–H284": [2.92, 2.66, 2.44, 2.16, 1.7, 1.47, 1.45], "H284–H285": [0.73, 0.74, 0.74, 0.74, 0.9, 1.57, 1.71]}}}, "hydrogen's_vibrations_in_r²SCAN": {"moving_atoms_with_all_others_held": ["H284", "H285"], "harmonic_modes_per_cm": {"start": [220, 300, 394, 457, 715, 4502], "top": ["931i", 626, 1095, 1248, 1677, 2326], "end": [817, 889, 900, 993, 2338, 3072], "H₂ in the gas": [4437]}, "zero_point_energy_to_add_eV": {"barrier": {"H": 0.024, "D": 0.017}, "top_over_H₂_in_the_gas": {"H": 0.16, "D": 0.11}, "reverse_barrier": {"H": -0.126, "D": -0.089}, "reaction_energy": {"H": 0.15, "D": 0.106}}}, "rates": {"about": "Estimates as (kT/h) exp(−barrier/kT), with any zero-point term above, and with no entropy or tunnelling. They are for atoms that already lie as at that end, so the supply of a reactant isn't in them. A barrier under 0.15 eV has none, nor has a path with no top between its ends, or an end that is held or that lies over a dip. The isotope ratio is from the harmonic partition functions of the modes above. An error of 0.1 eV is a factor of 18 at 125 °C, and of 6 at 400 °C.", "forward at 125 °C": {"log10_per_second": {"HSE06": -11.7, "HISS": -12.8, "r²SCAN": -11.9, "r²SCAN+rVV10": -12.3, "RPBE": -12.3}, "spread_in_decades": 1.1, "rate_over_that_with_D_for_every_moving_H": 1.6}, "forward at 400 °C": {"log10_per_second": {"HSE06": -1.4, "HISS": -2.1, "r²SCAN": -1.6, "r²SCAN+rVV10": -1.8, "RPBE": -1.8}, "spread_in_decades": 0.7, "rate_over_that_with_D_for_every_moving_H": 1.8}, "reverse at 125 °C": {"log10_per_second": {"HSE06": -17.5, "HISS": -20.8, "r²SCAN": -15.6, "r²SCAN+rVV10": -15.1, "RPBE": -13.6}, "spread_in_decades": 7.2, "rate_over_that_with_D_for_every_moving_H": 3.1}, "reverse at 400 °C": {"log10_per_second": {"HSE06": -4.9, "HISS": -6.8, "r²SCAN": -3.7, "r²SCAN+rVV10": -3.4, "RPBE": -2.5}, "spread_in_decades": 4.3, "rate_over_that_with_D_for_every_moving_H": 2.1}}, "electrons_in_HSE06": {"gap of 4H-SiC, eV": 3.13, "start": {"iao_charges": {"H284": 0.03, "H285": -0.03, "C10": -1.05, "Si192": 1.66}}, "top": {"iao_charges": {"H284": 0.0, "H285": 0.11, "C10": -1.12, "Si192": 1.71}, "localised orbitals over the valence edge of 4H-SiC": [{"eV": -0.1, "spin": "both", "filling": 1.0, "largest_shares": {"C10": 0.15, "H284": 0.04, "C38": 0.04, "C43": 0.04}}]}, "end": {"iao_charges": {"H284": -0.19, "H285": 0.2, "C10": -0.99, "Si192": 1.57}}}, "ends_in_HSE06": {"start": [{"atom": "H284", "bonds_angstrom": {"H285": 0.736}}, {"atom": "H285", "bonds_angstrom": {"H284": 0.736}}, {"atom": "C10", "bonds_angstrom": {"Si23": 1.945, "Si26": 1.958, "Si28": 1.958, "Si192": 1.969}, "bond_angles_degrees": [103.3, 106.5, 106.6, 106.8, 107.8, 124.9]}, {"atom": "Si192", "bonds_angstrom": {"O230": 1.619, "O242": 1.638, "O283": 1.641, "C10": 1.969}, "bond_angles_degrees": [105.2, 105.8, 106.6, 106.9, 114.2, 117.6]}], "end": [{"atom": "H284", "bonds_angstrom": {"Si192": 1.455}}, {"atom": "H285", "bonds_angstrom": {"C10": 1.082}}, {"atom": "C10", "bonds_angstrom": {"H285": 1.082, "Si28": 1.869, "Si26": 1.882, "Si23": 1.923}, "bond_angles_degrees": [104.1, 105.3, 109.4, 112.3, 112.4, 112.6]}, {"atom": "Si192", "bonds_angstrom": {"H284": 1.455, "O283": 1.602, "O230": 1.616, "O242": 1.641}, "bond_angles_degrees": [103.1, 104.2, 105.6, 106.8, 116.5, 121.4]}]}, "near_atoms_in_HSE06_angstrom": {"start": {"H285": [-0.33, -2.2, -1.23], "H284": [0.07, -1.84, -1.73], "C10": [-0.52, 0.88, 1.2], "Si192": [-0.93, 0.71, -0.72], "Si23": [-0.95, -0.83, 2.01], "O283": [-2.04, -0.45, -1.07], "N9": [0.31, -2.02, 1.59], "O230": [0.3, 0.44, -1.73], "Si28": [1.21, 1.43, 1.93], "O242": [-1.6, 2.14, -1.16], "N14": [2.45, 0.2, 1.62], "O271": [2.56, 1.59, -1.41], "N7": [-2.61, -1.35, 1.64], "Si26": [-1.76, 2.21, 1.91], "Si206": [1.42, 1.34, -2.49], "O222": [2.06, -2.95, -0.87], "N15": [1.58, 3.16, 1.51], "O275": [-3.81, 1.53, -0.05], "Si198": [-2.96, -1.46, -1.97], "C8": [-3.51, 1.67, 1.36], "C38": [-0.93, -0.78, 3.9], "Si219": [-3.2, 2.34, -1.32], "C43": [1.16, 1.43, 3.84], "N12": [-1.38, 3.94, 1.53], "O267": [-0.1, -4.51, -1.41], "Si194": [1.36, -4.43, -0.68], "O228": [-2.14, -1.93, -3.28], "O227": [0.3, -1.81, -4.31], "C41": [-1.8, 2.15, 3.83], "O281": [-3.75, 1.73, -2.71], "Si216": [-1.15, -2.53, -4.39]}, "top, those over 0.1 Å from the start": {"H285": [0.0, 0.0, 0.0], "H284": [0.18, -0.57, -0.67], "C10": [-0.49, 0.9, 1.35], "Si192": [-0.96, 0.52, -1.3], "O283": [-2.08, -0.61, -1.36], "O230": [0.08, 0.58, -2.53], "O242": [-1.64, 1.99, -1.28], "O271": [2.33, 1.24, -1.4], "Si206": [1.46, 1.4, -2.73], "O222": [1.97, -2.87, -0.84], "Si198": [-3.11, -1.61, -2.15], "Si219": [-3.25, 2.25, -1.34], "O267": [-0.16, -4.36, -1.41], "O228": [-2.27, -2.12, -3.42], "O281": [-3.84, 1.63, -2.7], "Si216": [-1.15, -2.64, -4.45]}, "end, those over 0.1 Å from the start": {"H285": [-0.42, 1.03, 0.46], "H284": [-0.11, -0.18, -0.68], "C10": [-0.47, 0.99, 1.54], "Si192": [-0.97, 0.36, -1.73], "O283": [-2.18, -0.68, -1.82], "O230": [0.06, 0.57, -2.96], "Si28": [1.25, 1.48, 2.09], "O242": [-1.63, 1.83, -1.45], "O271": [2.24, 1.11, -1.47], "Si26": [-1.77, 2.26, 2.03], "Si206": [1.47, 1.37, -2.86], "O222": [1.95, -2.89, -0.82], "O275": [-3.73, 1.42, -0.02], "Si198": [-3.26, -1.74, -2.37], "Si219": [-3.23, 2.14, -1.38], "C43": [1.2, 1.45, 3.96], "O267": [-0.17, -4.39, -1.41], "O228": [-2.5, -2.38, -3.63], "O227": [0.17, -1.97, -4.26], "O281": [-3.91, 1.51, -2.7], "Si216": [-1.21, -2.78, -4.51]}}, "run_times": ["r²SCAN relaxation in our DFT code (283 atoms): 42 s on 16 vCPUs (AMD EPYC).", "r²SCAN single point with a search for lower states in our DFT code, 5 runs (282 to 284 atoms): 96 to 335 s each on 16 vCPUs (AMD EPYC, Intel Xeon, Intel Xeon 6975P-C).", "sketches of the reaction's routes from a model of springs: 3 s on 2 vCPUs (Intel Xeon).", "searches for saddles and their ends with a learned potential, and not DFT (284 atoms): 28 s on one shared H100.", "r²SCAN single point in our DFT code, 2 runs (284 atoms): 31 to 59 s each on 16 vCPUs (AMD EPYC, AMD EPYC 9755).", "r²SCAN relaxation of a reaction's end in our DFT code, 5 runs (282 to 284 atoms): 64 to 123 s each on 16 vCPUs (AMD EPYC, AMD EPYC 9755, Intel Xeon 6975P-C).", "r²SCAN elastic band in our DFT code (284 atoms): 1,158 s on 16 vCPUs (Intel Xeon 6975P-C).", "HSE06 relaxation in our DFT code (283 atoms): 272 s on 16 vCPUs (AMD EPYC).", "HSE06 single point with a search for lower states in our DFT code, 4 runs (283 to 284 atoms): 30 to 34 s each on one H100.", "HSE06 relaxation of a reaction's end in our DFT code, 2 runs (284 atoms): 216 to 357 s each on 16 vCPUs (AMD EPYC, Intel Xeon 6975P-C).", "HSE06 elastic band in our DFT code (284 atoms): 1,833 s on 32 vCPUs (AMD EPYC).", "HSE06 relaxation of a reaction's end in our DFT code (282 atoms): 14 s on one H100.", "HSE06 single point with a search for lower states in our DFT code (282 atoms): 577 s on 32 vCPUs (AMD EPYC).", "HISS single point with a search for lower states in our DFT code, 3 runs (284 atoms): 46 to 47 s each on one H100.", "HISS single point with a search for lower states in our DFT code (283 atoms): 56 s on one H200.", "HISS single point with a search for lower states in our DFT code (282 atoms): 543 s on 32 vCPUs (AMD EPYC).", "RPBE single point with a search for lower states in our DFT code, 5 runs (282 to 284 atoms): 70 to 183 s each on 16 vCPUs (AMD EPYC, Intel Xeon Platinum 8488C).", "r²SCAN+rVV10 single point with a search for lower states in our DFT code, 5 runs (282 to 284 atoms): 121 to 198 s each on 16 vCPUs (AMD EPYC, AMD EPYC 9755, Intel Xeon).", "r²SCAN displacements of hydrogen in our DFT code, 3 runs (284 atoms): 275 to 911 s each on 16 vCPUs (AMD EPYC, Intel Xeon, Intel Xeon 6975P-C)."]}